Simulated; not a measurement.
{"formula": "Fe2CuAl3", "space_group": "P4/mmm", "property": "magnetic moments under pressure", "method": {"name": "r²SCAN, from cells of slightly less and more volume with the shape and atoms relaxed, at 0 K", "program": "dft", "known_error": "In our tests of r²SCAN on three strongly magnetic metals, the net moment's fall with pressure was within 12% of the measured one in two of them, but three times too small in YFe₂, and in 29 crystals whose d ln m/d ln V was 1 or more, another meta-GGA found no magnetic order in half, and typically differed by a factor of two in the rest."}, "notes": ["The remaining notes are on the crystal's structure and ground state.", "r²SCAN puts the magnetic metals Cr, Fe and Co too low in energy beside many of their compounds, so one that has been made can seem unstable, most of all where that element is among its competing phases.", "r²SCAN can give a metal moments that are too large, or that the real one lacks, and can choose the wrong order."], "caution": "Some of these results are doubtful; see the notes after them.", "values": {"log_moment_slope_with_log_volume": 2.72, "hydrostatic_bulk_modulus_GPa": 127}, "structure": {"cell": {"a": 2.931, "c": 8.621}, "sites": [["Fe", "2g", 0, 0, 0.3331], ["Cu", "1a", 0, 0, 0], ["Al", "1d", 0.5, 0.5, 0.5], ["Al", "2h", 0.5, 0.5, 0.1787]], "relaxed_in": "r²SCAN", "starting_structure": "a calculated one from the Alexandria database"}, "ground_state": {"method": "r²SCAN", "program": "dft", "energy_above_hull_meV_per_atom": 44, "magnetic_order": "antiferromagnetic"}, "notes_on_the_results": {"notes": ["With 2% less and more volume (steps of 0.02 in ln V), and the shape and atoms relaxed, in the same magnetic order, the pressure changes by +2.64 and −2.42 GPa, which is a bulk modulus of 127 GPa. Each 1% of volume changes a by 0.32% and c by 0.35%.", "The integral of the spin density's size, which is 0.63 μB per atom, changes by −5.59% when squeezed and by +5.28% when stretched, so d ln m/d ln V is 2.72.", "Its elastic constants didn't settle whether the structure is mechanically stable, and these results are for it with its symmetry kept."]}, "run_times": {"this_property": ["r²SCAN relaxation in a fixed cell, 5 runs (12 atoms, 576 k-points, spin-polarised): from 16 s (2 steps) to 34 s (4 steps) on 16 vCPUs (Intel Xeon), summing to 1.9 min."]}}